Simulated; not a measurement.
{"formula": "CrNiPt3", "space_group": "Cmcm", "property": "orbital make-up of the electronic states", "method": {"name": "r²SCAN, with Löwdin's projections of the states", "program": "our DFT code", "known_error": "In our tests on 61 crystals, our DFT code and VASP agreed within 0.05 eV on a centre and 1 point on a share nine times in ten, but another choice of orbitals often changes a share by 10 to 60% of itself, and typically moves a centre by 0.1 eV, or by 0.3 for an early metal's d and 0.7 for a metal's p."}, "notes": ["Our DFT code projects the states on free atoms' orbitals, made orthogonal by Löwdin's method, and our own script averages over energy, so counts and shares are approximate.", "A shell's centre is the mean energy of the middle 80% of its filled states, over all its element's atoms, and its marks are the means around their 10% and 90% points. Its count includes its share of the bonds, so a formally empty shell has one too.", "Energies are from the Fermi level, and states are counted down to −12 eV, or −17 for Cr 3d. A shell may have gaps between its marks, so its centre is a mean and needn't be a level. Weight in a distant band can pull a mark far out, and the centre too.", "Densities of states are of both spins, and are converged to about 5%, except beside narrow peaks and in dips. Those at the Fermi level are averaged over about 0.1 eV, so beside a steep edge they take in its tail.", "The rest of the states lies in shells that aren't named, such as most elements' outer s, or in no orbital, as between the atoms. Most metals' empty p shells aren't projected on, so their neighbours' counts and shares take in part of that weight.", "These states are calculated without spin–orbit coupling, which would split Pt 5d.", "The remaining notes are on the crystal's structure and ground state.", "r²SCAN puts the magnetic metals Cr, Fe and Co too low in energy beside many of their compounds, so one that has been made can seem unstable, most of all where that element is among its competing phases.", "r²SCAN can give a metal moments that are too large, or that the real one lacks, and can choose the wrong order."], "values": {"filled_shells": {"Cr 3d": {"electrons_per_atom": 4.9, "centre_eV": -2.17, "lower_mark_eV": -5.2, "upper_mark_eV": -0.4}, "Ni 3d": {"electrons_per_atom": 8.7, "centre_eV": -2.0, "lower_mark_eV": -4.3, "upper_mark_eV": -0.6}, "Pt 5d": {"electrons_per_atom": 9.0, "centre_eV": -3.69, "lower_mark_eV": -6.0, "upper_mark_eV": -1.1}}, "states_at_the_fermi_level_per_eV_per_atom": 0.86, "mean_states_per_eV_per_atom_in_ranges_from_the_fermi_level": {"−1.5 to 0 eV": 1.34, "−0.3 to 0 eV": 0.91, "0 to 0.3 eV": 0.83, "0 to 1.5 eV": 0.55}, "shares_at_the_fermi_level_percent": {"Pt 5d": 38, "Ni 3d": 29, "Cr 3d": 21, "the rest": 11}, "states_at_the_fermi_level_per_eV_per_atom_of_its_element": {"Cr 3d": 0.91, "Ni 3d": 1.26, "Pt 5d": 0.55}}, "structure": {"cell": {"a": 3.858, "b": 18.879, "c": 3.844}, "sites": [["Cr", "4c", 0, 0.1521, 0.25], ["Ni", "4c", 0, 0.3486, 0.25], ["Pt", "4c", 0, 0.5553, 0.25], ["Pt", "4c", 0, 0.7501, 0.25], ["Pt", "4c", 0, 0.9429, 0.25]], "relaxed_in": "r²SCAN", "starting_structure": "a calculated one from the Alexandria database"}, "ground_state": {"method": "r²SCAN", "program": "our DFT code", "energy_above_hull_meV_per_atom": 26, "magnetic_order": "antiferromagnetic"}, "notes_on_the_results": {"notes": ["Within 1.5 eV of the Fermi level the density of states, per eV and atom and averaged over about 0.1 eV, is highest (1.76) at −1.35 eV. Within 1.5 eV of the Fermi level it is lowest (0.19) at +1.25 eV."]}, "run_times": {"this_property": ["Our DFT code, r²SCAN single point with density of states (20 atoms, 243 k-points, 1,156-point k-mesh for the density of states, spin-polarised): 2.1 min on 16 vCPUs (AMD EPYC)."]}}